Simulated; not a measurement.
{"formula": "CsRb2BO3", "space_group": "Pmmn", "property": "effective masses", "method": {"name": "r²SCAN without spin–orbit coupling or phonons, as the bare bands' conductivity masses, averaged over each edge's carriers at 300 K", "program": "The DFT code and BoltzTraP2 26.3.1", "known_error": "We have no test on bands as narrow as its holes', whose masses depend strongly on the functional, and whose real carriers often hop as small polarons, while in our tests the electrons' masses of 12 semiconductors were 8% off HSE06's."}, "notes": ["A carrier's mass is the harmonic mean over directions.", "The distance to the next band is the least at one k-point, among the states within 0.1 eV of the edge.", "A density-of-states mass gives the effective density of states at 300 K, and can lie under the conductivity mass where a band isn't parabolic.", "Coordinates of k are in the reciprocal axes of the conventional cell.", "The remaining notes are on the crystal's structure and ground state.", "The gap in r²SCAN is typically 20 to 30% too narrow, by our tests."], "values": {"electron_mass_mₑ": 0.47, "electron_masses_by_direction_mₑ": {"along b": 0.43, "along c": 0.48, "along a": 0.5}, "electron_density_of_states_mass_mₑ": 0.46, "effective_density_of_conduction_states_at_300_K_per_cm3": 7.8e+18, "conduction_bottom_at": "Γ", "distance_to_the_next_conduction_band_eV": 1.28, "hole_mass_mₑ": 13, "hole_masses_by_direction_mₑ": {"along a": 8.6, "along b": 16, "along c": 18}, "hole_density_of_states_mass_mₑ": 9.6, "effective_density_of_valence_states_at_300_K_per_cm3": 7.5e+20, "valence_top_at": "zone-boundary point k = (0, 0, 0.5)", "distance_to_the_next_valence_band_eV": 0.0}, "structure": {"origin_choice": 2, "cell": {"a": 6.247, "b": 7.112, "c": 6.432}, "sites": [["Cs", "2a", 0.25, 0.25, 0.0786], ["Rb", "4e", 0.25, 0.5186, 0.6233], ["B", "2b", 0.25, 0.75, 0.1825], ["O", "2b", 0.25, 0.75, 0.9668], ["O", "4f", 0.5575, 0.25, 0.7064]], "relaxed_in": "r²SCAN", "starting_structure": "a calculated one, made by putting other elements into a structure from the Materials Project or the Crystallography Open Database and relaxing it with the learned potential PET-OMat"}, "ground_state": {"method": "r²SCAN", "program": "dft", "energy_above_hull_meV_per_atom": 18, "magnetic_order": "none"}, "run_times": {"this_property": ["r²SCAN single point with band energies, 2 runs (14 atoms, 36 k-points): 9 s (bands at 25 k-points) and 12 s (bands at 45 k-points) on 4 vCPUs (AMD EPYC).", "r²SCAN single point with band energies, 4 runs (14 atoms, 36 k-points): from 5 s (bands at 83 k-points) to 19 s (bands at 320 k-points) on 16 vCPUs, summing to 45 s.", "BoltzTraP2, band interpolation and Boltzmann transport (14 atoms, 3 bands, 282 irreducible k-points): 10 s on 4 vCPUs (Intel Xeon).", "Together these used 14 vCPU-minutes."]}}